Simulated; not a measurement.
{"formula": "SrY3(BO3)4", "space_group": "R32", "property": "orbital make-up of the electronic states", "method": {"name": "r²SCAN, with Löwdin's projections of the states", "program": "our DFT code", "known_error": "In our tests on 61 crystals, our DFT code and VASP agreed within 0.05 eV on a centre and 1 point on a share nine times in ten, but another choice of orbitals often changes a share by 10 to 60% of itself, and typically moves a centre by 0.1 eV, or by 0.3 for an early metal's d and 0.7 for a metal's p."}, "notes": ["Our DFT code projects the states on free atoms' orbitals, made orthogonal by Löwdin's method, and our own script averages over energy, so counts and shares are approximate.", "A shell's centre is the mean energy of the middle 80% of its filled states, over all its element's atoms, and its marks are the means around their 10% and 90% points. Its count includes its share of the bonds, so a formally empty shell has one too.", "What a shell has below the lowest energy that is counted, as in the 2s bands of N, O and F, is left out, so its count can be short.", "Energies are from the Fermi level, and states are counted down to −12 eV. A shell may have gaps between its marks, so its centre is a mean and needn't be a level. Weight in a distant band can pull a mark far out, and the centre too.", "Densities of states are of both spins, and are converged to about 5%, except beside narrow peaks and in dips. Those at the Fermi level are averaged over about 0.1 eV, so beside a steep edge they take in its tail.", "The rest of the states lies in shells that aren't named, such as most elements' outer s, or in no orbital, as between the atoms. Most metals' empty p shells aren't projected on, so their neighbours' counts and shares take in part of that weight.", "The empty d shell of Sr is projected on for the shares, and not for the counts.", "The d shells of Sr and Y are wide enough to take in part of the neighbours' states, so their weight in the filled states and at the Fermi level can be too high.", "The remaining notes are on the crystal's structure and ground state.", "Without a U, r²SCAN can turn an insulating oxide or halide with moments into a metal.", "r²SCAN can give a metal moments that are too large, or that the real one lacks, and can choose the wrong order."], "caution": "The crystal's structure or ground state is in some doubt; see the notes after the results.", "structure": {"cell": {"a": 10.194, "c": 8.619}, "sites": [["Sr", "3a", 0, 0, 0], ["Y", "9d", 0.5399, 0, 0], ["B", "3b", 0, 0, 0.5], ["B", "9e", 0.4583, 0, 0.5], ["O", "9e", 0.5935, 0, 0.5], ["O", "9e", 0.8651, 0, 0.5], ["O", "18f", 0.007, 0.2053, 0.1809]], "relaxed_in": "r²SCAN", "starting_structure": "a calculated one from the Alexandria database"}, "values": {"filled_shells": {"Y 4d": {"electrons_per_atom": 1.1, "centre_eV": -3.07, "lower_mark_eV": -5.5, "upper_mark_eV": -1.1}, "B 2p": {"electrons_per_atom": 1.0, "centre_eV": -4.11, "lower_mark_eV": -4.8, "upper_mark_eV": -3.1}, "O 2p": {"electrons_per_atom": 4.9, "centre_eV": -2.49, "lower_mark_eV": -5.2, "upper_mark_eV": -0.6}}, "states_at_the_fermi_level_per_eV_per_atom": 0.45, "mean_states_per_eV_per_atom_in_ranges_from_the_fermi_level": {"−1.5 to 0 eV": 0.75, "−0.3 to 0 eV": 0.44, "0 to 0.3 eV": 0.17, "0 to 1.5 eV": 0.034}, "shares_at_the_fermi_level_percent": {"O 2p": 95, "Y 4d": 2, "Sr 4d": 1, "the rest": 2}, "states_at_the_fermi_level_per_eV_per_atom_of_its_element": {"Sr 4d": 0.069, "Y 4d": 0.067, "B 2p": 0.008, "O 2p": 0.72}}, "ground_state": {"method": "r²SCAN", "program": "our DFT code", "energy_above_hull_meV_per_atom": 81, "magnetic_order": "ferromagnetic", "kind_of_order_is_decided_in_this_method": false}, "notes_on_the_results": {"notes": ["Within 1.5 eV of the Fermi level the density of states, per eV and atom and averaged over about 0.1 eV, is highest (1.21) at −1.35 eV. It stays above half of that from −2.23 to −0.83 eV, which reaches beyond those 1.5 eV. Within 1.5 eV of the Fermi level it is lowest (0.000) at the upper end of that range.", "The remaining notes are on the crystal's structure and ground state.", "The magnetic order is undecided, since no order with opposed spins was tried.", "The ground state's Fermi level lies about 0.2 eV below a gap of about 5.3 eV, with 1 hole between them for every 20 atoms. A functional without exact exchange, or a high symmetry, can spread out a carrier that the real crystal traps."]}, "run_times": {"this_property": ["Our DFT code, r²SCAN single point with density of states, 2 runs (20 atoms, 6×6×6 k-mesh, 11×11×11 k-mesh for the density of states, spin-polarised): 1.8 min each on 16 vCPUs (AMD EPYC).", "Of these, the runs added for the analysis of the shells (methods run: r²SCAN) used 29 vCPU-minutes.", "Of these, the runs added for the analysis of the Fermi level (methods run: r²SCAN) used 29 vCPU-minutes.", "A calculation may also rest on runs that weren't added for it."]}}